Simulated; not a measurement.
{"formula": "Ta2SeS3", "space_group": "P-6m2", "property": "orbital make-up of the electronic states", "method": {"name": "r²SCAN+rVV10, with Löwdin's projections of the states", "program": "our DFT code", "known_error": "In our tests on 61 crystals, our DFT code and VASP agreed within 0.05 eV on a centre and 1 point on a share nine times in ten, but another choice of orbitals often changes a share by 10 to 60% of itself, and typically moves a centre by 0.1 eV, or by 0.3 for an early metal's d and 0.7 for a metal's p."}, "notes": ["Our DFT code projects the states on free atoms' orbitals, made orthogonal by Löwdin's method, and our own script averages over energy, so counts and shares are approximate.", "A shell's centre is the mean energy of the middle 80% of its filled states, over all its element's atoms, and its marks are the means around their 10% and 90% points. Its count includes its share of the bonds, so a formally empty shell has one too.", "Energies are from the Fermi level, and states are counted down to −17 eV. A shell may have gaps between its marks, so its centre is a mean and needn't be a level. Weight in a distant band can pull a mark far out, and the centre too.", "Densities of states are of both spins, and are converged to about 5%, except beside narrow peaks and in dips. Those at the Fermi level are averaged over about 0.1 eV, so beside a steep edge they take in its tail.", "The rest of the states lies in shells that aren't named, such as most elements' outer s, or in no orbital, as between the atoms. Most metals' empty p shells aren't projected on, so their neighbours' counts and shares take in part of that weight.", "These states are calculated without spin–orbit coupling, which would split Se 4p and Ta 5d.", "The remaining notes are on the crystal's structure and ground state.", "The magnetic orders were compared without spin–orbit coupling, which is strong on Ta, and can change which is lowest."], "caution": "The crystal's structure or ground state is in some doubt; see the notes after the results.", "structure": {"cell": {"a": 3.357, "c": 25.005}, "sites": [["Ta", "1a", 0, 0, 0], ["Ta", "1b", 0, 0, 0.5], ["Ta", "2h", "1/3", "2/3", 0.2456], ["Se", "2h", "1/3", "2/3", 0.4321], ["S", "2g", 0, 0, 0.1838], ["S", "2g", 0, 0, 0.3075], ["S", "2h", "1/3", "2/3", 0.0618]], "relaxed_in": "r²SCAN+rVV10", "starting_structure": "a calculated one from the Alexandria database"}, "values": {"filled_shells": {"Ta 5d": {"electrons_per_atom": 3.8, "centre_eV": null, "lower_mark_eV": null, "upper_mark_eV": -0.5}, "Se 4p": {"electrons_per_atom": 4.3, "centre_eV": -3.09, "lower_mark_eV": -5.4, "upper_mark_eV": -1.2}, "S 3p": {"electrons_per_atom": 4.4, "centre_eV": -3.38, "lower_mark_eV": -5.5, "upper_mark_eV": -1.5}}, "states_at_the_fermi_level_per_eV_per_atom": 0.47, "mean_states_per_eV_per_atom_in_ranges_from_the_fermi_level": {"−1.5 to 0 eV": 0.4, "−0.3 to 0 eV": 0.34, "0 to 0.3 eV": 0.54, "0 to 1.5 eV": 0.22}, "shares_at_the_fermi_level_percent": {"Ta 5d": 73, "S 3p": 15, "Se 4p": 5, "the rest": 6}, "states_at_the_fermi_level_per_eV_per_atom_of_its_element": {"Ta 5d": 1.04, "Se 4p": 0.15, "S 3p": 0.14}}, "ground_state": {"method": "r²SCAN+rVV10", "program": "our DFT code", "energy_above_hull_meV_per_atom": 13, "magnetic_order": "ferromagnetic", "kind_of_order_is_decided_in_this_method": false}, "notes_on_the_results": {"notes": ["Part of Ta 5d lies far down, among the s bands, which pull its lower mark down to −9.6 eV, and can pull its centre too, which comes out at −3.41 eV, so neither is given as a value.", "Within 1.5 eV of the Fermi level the density of states, per eV and atom and averaged over about 0.1 eV, is highest (0.76) at the lower end of that range. Within 1.5 eV of the Fermi level it is lowest (0.018) at the upper end of that range.", "The remaining notes are on the crystal's structure and ground state.", "The magnetic order is undecided, since the lowest states are too close to rank with confidence. DFT often gives a metal weak moments that the real one lacks, so this one's may not be real.", "Spin–orbit coupling takes the ground state's density of states at the Fermi level from 0.47 to 0.61 per eV per atom."]}, "run_times": {"this_property": ["Our DFT code, r²SCAN+rVV10 single point with density of states (12 atoms, 432 k-points, 1,587-point k-mesh for the density of states, spin-polarised): 1.9 min on 16 vCPUs (AMD EPYC)."]}}